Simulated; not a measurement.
{"formula": "TiW", "space_group": "P4/nmm", "property": "magnetic moments under pressure", "method": {"name": "r²SCAN, from cells of slightly less and more volume with the shape and atoms relaxed, at 0 K", "program": "dft", "known_error": "In our tests of r²SCAN on three strongly magnetic metals, the net moment's fall with pressure was within 12% of the measured one in two of them, but three times too small in YFe₂, and in 29 crystals whose d ln m/d ln V was 1 or more, another meta-GGA found no magnetic order in half, and typically differed by a factor of two in the rest."}, "notes": ["The values leave out spin–orbit coupling.", "The remaining notes are on the crystal's structure and ground state.", "r²SCAN can give a metal moments that are too large, or that the real one lacks, and can choose the wrong order."], "values": {"log_moment_slope_with_log_volume": 0.51, "hydrostatic_bulk_modulus_GPa": 173}, "structure": {"origin_choice": 2, "cell": {"a": 3.165, "c": 6.556}, "sites": [["Ti", "2c", 0.25, 0.25, 0.1406], ["W", "2c", 0.25, 0.25, 0.6156]], "relaxed_in": "r²SCAN", "starting_structure": "a calculated one from the Open Quantum Materials Database"}, "ground_state": {"method": "r²SCAN", "program": "dft", "energy_above_hull_meV_per_atom": 60, "magnetic_order": "ferromagnetic"}, "notes_on_the_results": {"notes": ["With 2% less and more volume (steps of 0.02 in ln V), and the shape and atoms relaxed, in the same magnetic order, the pressure changes by +3.61 and −3.32 GPa, which is a bulk modulus of 173 GPa. Each 1% of volume changes a by 0.24% and c by 0.52%.", "The integral of the spin density's size, which is 0.44 μB per atom, changes by −1.01% when squeezed and by +1.05% when stretched, so d ln m/d ln V is 0.51. The net moment changes by +0.006 and −0.006 μB per formula unit.", "The remaining notes are on the crystal's structure and ground state.", "Another structure of this formula, one from OQMD in space group Cmmm, lies 15 meV per atom below the crystal."]}, "run_times": {"this_property": ["r²SCAN relaxation in a fixed cell, 5 runs (4 atoms, 3,150 k-points, spin-polarised): from 12 s (1 step) to 23 s (4 steps) on 16 vCPUs (AMD EPYC), summing to 84 s."]}}